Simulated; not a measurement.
{"formula": "Ba2ZnSb2", "space_group": "Ibam", "property": "Mössbauer parameters", "of": {"nucleus": "121Sb"}, "method": {"name": "r²SCAN+rVV10", "program": "dft", "known_error": "In our tests its isomer shifts missed 16 measured ones by 0.5 mm/s on average, and its quadrupole couplings missed 83 measured ones of various elements, three of them Sb's, by 10% in the median."}, "notes": ["The parameters are for atoms at rest. The coupling is eQVzz, for a tabulated quadrupole moment Q of −543 mb (Stone, IAEA, INDC(NDS)-0833, 2021).", "The isomer shift is against InSb, from the density at the nucleus by a straight line that is fitted to measured shifts. In our tests that line put InSb itself at +0.47 mm/s, and not at zero. How well it ranks similar crystals hasn't been tested.", "Spin–orbit coupling is left out, which can move the gradients at and beside Sb. In our tests it moved some heavy elements' by next to nothing, and Bi's in Bi₂Se₃ by over half.", "The remaining notes are on the crystal's structure and ground state.", "Without spin–orbit coupling, a narrow gap in r²SCAN+rVV10 of a compound of Sb, Te, Hg or Tl can be too wide as well as too narrow.", "With spin–orbit coupling a gap in r²SCAN+rVV10 is usually too narrow, so it needn't be nearer the real one than the gap without."], "values": {"sites": {"Sb": {"isomer_shift_mm_per_s": 1.03, "quadrupole_coupling_mm_per_s": 6.52, "Vzz_1e21_V_per_m2": -14.9, "asymmetry": 0.13, "Vzz_axis": "at 89° to its shortest bond (to Zn)"}}}, "structure": {"cell": {"a": 7.197, "b": 14.161, "c": 6.967}, "sites": [["Ba", "8j", 0.2038, 0.3632, 0], ["Zn", "4a", 0, 0, 0.25], ["Sb", "8j", 0.2054, 0.1104, 0]], "relaxed_in": "r²SCAN+rVV10", "starting_structure": "a measured one from the Crystallography Open Database"}, "ground_state": {"method": "r²SCAN+rVV10", "program": "dft", "energy_above_hull_meV_per_atom": 0, "magnetic_order": "none"}, "notes_on_the_results": {"notes": ["By Löwdin's projections, Sb's valence shell holds 1.59 s and 4.15 p electrons, of which the p orbital along the axis of Vzz holds 1.45 electrons, and the two across it 1.35 each on average. These counts move charge from anions to cations, so they compare only between sites with like neighbours, and to about 0.03 electron. So small an imbalance says little about the gradient. In a few test crystals an s electron was worth about −19 mm/s of shift, and a p electron +1."]}, "run_times": {"this_property": ["r²SCAN+rVV10 single point with electric field gradients (10 atoms, 128 k-points): 21 s on 4 vCPUs (AMD EPYC).", "r²SCAN+rVV10 single point (10 atoms, 128 k-points): 26 s on 4 vCPUs (AMD EPYC).", "Together these used 3.1 vCPU-minutes."]}}